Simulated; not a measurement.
{"formula": "Ti2SnS", "space_group": "R3m", "property": "electric field gradients and quadrupole couplings", "method": {"name": "r²SCAN", "program": "dft", "known_error": "In our tests on 74 crystals, none a known magnet or with a U, 83 quadrupole couplings lay typically 10% from the measured ones, but small ones can be far off, and in four salts with nearly degenerate d orbitals Fe's Mössbauer splittings were mostly 1.6 to 3 times too large."}, "notes": ["The gradients are for atoms at rest. Vzz is the tensor's principal value of largest size. A coupling is the size of eQVzz/h, for the isotope's tabulated quadrupole moment Q (Stone, IAEA, INDC(NDS)-0833, 2021). A site's number counts its element's sites in the structure's order.", "Spin–orbit coupling is left out, which can move the gradients at and beside Sn. In our tests it moved some heavy elements' by next to nothing, and Bi's in Bi₂Se₃ by over half.", "The gradients are those of the magnetic state, whose order, uneven filling of the orbitals or slight distortion can give a site a gradient or an asymmetry that the structure's symmetry forbids. Where it makes a site's atoms differ, the largest is given. An NQR line leaves out the hyperfine field of that order, which would split it."], "caution": "Some of these results are doubtful; see the notes after them.", "values": {"sites": {"Ti1": {"Vzz_1e21_V_per_m2": -0.92, "asymmetry": 0.0, "Vzz_axis": "along c", "isotope": "49Ti", "quadrupole_coupling_size_MHz": 5.47, "highest_NQR_line_MHz": 1.17}, "Ti2": {"Vzz_1e21_V_per_m2": -0.39, "asymmetry": 0.0, "Vzz_axis": "along c", "isotope": "49Ti", "quadrupole_coupling_size_MHz": 2.31, "highest_NQR_line_MHz": 0.494}, "Sn": {"Vzz_1e21_V_per_m2": -21.5, "asymmetry": 0.0}, "S": {"Vzz_1e21_V_per_m2": -0.39, "asymmetry": 0.0, "isotope": "33S", "quadrupole_coupling_size_MHz": 0.659, "highest_NQR_line_MHz": 0.329}}}, "structure": {"cell": {"a": 3.456, "c": 20.465}, "sites": [["Ti", "3a", 0, 0, 0], ["Ti", "3a", 0, 0, 0.2063], ["Sn", "3a", 0, 0, 0.435], ["S", "3a", 0, 0, 0.6038]], "relaxed_in": "r²SCAN", "starting_structure": "a calculated one from the Alexandria database"}, "ground_state": {"method": "r²SCAN", "program": "dft", "energy_above_hull_meV_per_atom": 109, "magnetic_order": "antiferromagnetic", "kind_of_order_is_decided_in_this_method": false}, "notes_on_the_results": {"notes": ["At Sn and S, a coarser mesh of k-points may change the gradient by up to a quarter, or by 0.04 × 10²¹ V/m² where it is small.", "The remaining notes are on the crystal's structure and ground state.", "The magnetic order is undecided, since the lowest states are too close to rank with confidence. Only some starts reach its moments, and DFT often gives such a metal moments that the real one lacks, so this one's may not be real."]}, "run_times": {"this_property": ["r²SCAN single point with electric field gradients, 2 runs (8 atoms, spin-polarised): 64 s (1,568 k-points) and 2.1 min (2,888 k-points) on 16 vCPUs (AMD EPYC)."]}}